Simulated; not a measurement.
{"defect": "interstitial O", "place": "0.4 Å into the amorphous SiO₂ from interface 1, 4H-SiC(1-100) under SiO₂", "stack": "SiO₂ on 4H-SiC(1-100)", "series": ["interstitial O in a stack of SiO₂ on 4H-SiC(1-100), by its depth at interface 1, 4H-SiC(1-100) under SiO₂"], "model": "The clean cell has 265 atoms and is 12.3 × 10.1 Å in the plane. It repeats 13 Å of 4H-SiC and 12 Å of amorphous SiO₂, with no vacuum. In the plane the 4H-SiC has r²SCAN's lattice constant (a = 3.078 Å). The film is one small, fully bonded network of about 2.2 g/cm³, which stands in for the glass. Interface 1 has seven Si–O, four C–Si and three C–O bonds to the film. Interface 2 has seven Si–O, five C–Si and two C–O bonds to the film. The cell is one of 48 networks that were annealed by switching bonds under a model of springs, with four H atoms on chosen sorts of site. The learned potential PET-MAD relaxed the lowest, and r²SCAN chose among eight for a low energy, a clean gap, a small field in the channel and a usual density. The cell was aged until 47 anneals and pushes with PET-MAD proposed nothing that r²SCAN put 0.01 eV lower. r²SCAN then relaxed its atoms and its period. A real interface has many local structures, and this is only one.", "method": "Plane-wave PAW DFT in our DFT code, with waves that fade out about a cutoff of 510 eV and end at 561, the one k-point (¼, ¼, ¼) and 0.01 eV of Gaussian smearing. The meta-GGA r²SCAN and the screened hybrid HSE06 each relaxed all the atoms, at a fixed lattice. The learned potential PET-MAD, which knows no charge, relaxed 78 starts near this site and proposed 22 forms. Rough neutral single points, and then the relaxed states' orbitals, suggested which charges could be stable with the Fermi level between about -1.6 and 4.7 eV on HSE06's scale below. No charge past ±4 was tried, nor past ±2 in a cell that differs from the clean one only by an O atom or an added H. r²SCAN relaxed the likeliest forms, and some that were built by rule, with the charge +1, 0, −1 or −2. In each charge that it held, it also relaxed any new form among the lowest two that another learned potential found from those forms and 32 or more distortions. That search had two rounds, whose starts and forms are counted together, repeats included. The second had more and other distortions, and handed up to twice as many forms to r²SCAN. HSE06 relaxed the lowest of them and further starts, with the charge +1, 0, −1 or −2. Each charge's lowest state was then solved again, in every functional, with a free spin and a search for lower electronic states. A charge counts only if it stays at the defect. Its periodic images are removed by this study's own solution of Komsa and Pasquarello's model, with a Gaussian charge and a fitted dipole between layers of calculated permittivity, lined up at the far atoms. As a check, HSE06 relaxed each state again in a cell of twice the area, without that search. A layer's band edges are calculated apart, in the same functional on a k-mesh, and lined up by the potential at its inner atoms. They are the bulk material's, and lack a thin layer's confinement, though a monolayer's are those of the lone sheet. A crystal's have r²SCAN's shift from spin–orbit coupling, which nothing else has, and a glass's lie in the tails of its bands. No energy has vibrations or temperature.", "known_errors": "Against 10 measured levels of dangling bonds at Si and SiC under SiO₂, HSE06 was 0.58 eV off on average (28% of the gap). That failed our check, as it did no better between like cases than predicting no change. On Si its +1/0 levels were on average 0.31 eV too low (28%), and its 0/−1 levels 0.13 eV too high (12%). On SiC those of a C adatom over a second-layer C, which may not be the measured centre, were 2.01 eV too high (62%). On the hollow site, which was tried afterwards, its +1/0 level was 0.43 eV too low (13%), and its 0/−1 level 0.92 eV too high (28%). Against 46 measured levels of main-group defects in bulk crystals, placed in the middle of such stacks' channels, HSE06 gave a value for 43, and was 0.13 eV off on average (7% of the gap). That missed our marks, but beat predicting no change between like cases. Against 24 measured levels of transition metals placed likewise, HSE06 was 0.18 eV off on average (13% of the gap). That passed our check. Against 9 measured levels in insulators, which are less surely assigned, HSE06 gave a value for 7, and was 0.54 eV off on average (8% of the insulator's calculated gap), mostly too low. That missed our marks, but beat predicting no change between like cases. Against 36 measured valence offsets at insulators, HSE06 was 0.73 eV off on average (36% of their size), mostly too low. That missed our marks, but beat predicting no change between like cases. HSE06's isotropic hyperfine couplings were a median of 22% from 9 measured ones. That missed our marks, but beat predicting no change between like cases. A 4×4 k-mesh moved r²SCAN's formation energies of seven defects by up to 0.03 eV (about 1%) in a stack on Si that is 12 Å wide, and a Si vacancy's by 0.18 eV (about 5%) in one of 11 Å. The search for forms had one round unless the method says two, and it can miss a lower one, above all in a glass. After one round, a harder search put some charge over 0.1 eV lower in r²SCAN in 18 of 70 random defects, by 0.55 eV on average (19% of those formation energies) and up to 1.3. After two, a third round did so in 8 of 50 others, by 0.47 eV on average (23% of those formation energies) and up to 1.0. A state with fewer than two unpaired electrons had our DFT code's light search for lower electronic states, and its standard one lowered none of 180 such states. In 139 defects, VASP's r²SCAN levels on the same structures differed by 0.02 eV on average (0.8% of the first layer's HSE06 gap).", "notes": ["In HSE06's charge −1 the defect's rebonding has left C116 short of a bond, about 4 Å away and 3.7 Å into the 4H-SiC from interface 1, 4H-SiC(1-100) under SiO₂. A carrier on such an atom counts as staying at the defect, but the place given and the model of the images don't follow it there. ", "In HSE06's charge −2 the added atom has pushed one of the stack's own over 2 Å away. The place given is the added atom's, and the trap may lie several Å from it.", "The defect may have further levels in its own layer's wider gap, since a charge whose orbital lies in the bands of 4H-SiC can't be kept on it here."], "conventions": "Edges, levels and orbitals count from each functional's own valence edge of 4H-SiC, where that layer comes nearest to the defect. A formation energy has the Fermi level there, and exchanges atoms with O₂ molecules. Atoms keep their numbers in the clean stack. The near atoms' places count from the defect's centre, with z across the layers. Each is at its periodic image nearest that, so a bond may cross the cell's edge. An IAO charge is an atom's charge in our DFT code's intrinsic atomic orbitals. A distortion includes any shift of whole layers against each other, which so small a cell can exaggerate.", "band_edges_eV": {"HSE06": {"4H-SiC": {"valence": 0.0, "conduction": 3.13}, "amorphous SiO₂": {"valence": -2.16, "conduction": 5.31}}, "HISS": {"4H-SiC": {"valence": 0.0, "conduction": 3.67}, "amorphous SiO₂": {"valence": -2.49, "conduction": 6.05}}, "TASK": {"4H-SiC": {"valence": 0.0, "conduction": 2.96}, "amorphous SiO₂": {"valence": -1.97, "conduction": 6.53}}, "r²SCAN": {"4H-SiC": {"valence": 0.0, "conduction": 2.6}, "amorphous SiO₂": {"valence": -1.74, "conduction": 4.63}}, "G₀W₀ from HSE06, in the bulk crystal, on HSE06's scale, with no like correction to the defect's levels": {"known_error": "G₀W₀'s edges aren't shown to be better than the hybrids'. It has no vertex terms or vibrations, its gap of Si is 1.41 eV, or 26% over the 1.12 measured at room temperature, and a start from r²SCAN made seven crystals' gaps 6 to 15% narrower.", "4H-SiC": {"valence": -0.68, "conduction": 3.01}}}, "lowest held charges as the Fermi level rises through the gap of 4H-SiC": {"HSE06": ["0", "−1", "−2"], "HISS": ["0", "−1", "−2"], "TASK": ["0", "−1", "−2"], "r²SCAN": ["0", "−1", "−2"]}, "charge_transition_levels": [{"charges": "0/−1", "eV": {"HSE06": 2.16, "HISS": 2.41, "TASK": 1.51, "r²SCAN": 1.5}, "against 4H-SiC": {"in the gap": ["HSE06", "HISS", "TASK", "r²SCAN"]}, "in_HSE06": {"both_charges_can_be_the_lowest": true, "mass_weighted_distortion_angstrom_root_u": 5.2, "note": "The two charges differ in their bonds, so the distortion and any relaxation energy include that rebonding, which may have a barrier.", "from the edges of 4H-SiC, eV": {"over_valence": 2.16, "under_conduction": 0.98}, "from the edges of amorphous SiO₂, eV": {"over_valence": 4.32, "under_conduction": 3.16}, "at the fixed atoms of charge −1": {"vertical_level_eV": 1.0, "relaxation_energy_eV": 1.16}, "eV in a cell of twice the area": 2.14}}, {"charges": "−1/−2", "eV": {"HSE06": 2.6, "HISS": 3.25, "TASK": 2.44, "r²SCAN": 2.27}, "against 4H-SiC": {"in the gap": ["HSE06", "HISS", "TASK", "r²SCAN"]}, "in_HSE06": {"both_charges_can_be_the_lowest": true, "mass_weighted_distortion_angstrom_root_u": 15.7, "note": "The two charges differ in their bonds, so the distortion and any relaxation energy include that rebonding, which may have a barrier.", "from the edges of 4H-SiC, eV": {"over_valence": 2.6, "under_conduction": 0.54}, "from the edges of amorphous SiO₂, eV": {"over_valence": 4.76, "under_conduction": 2.71}, "at the fixed atoms of charge −1": {"vertical_level_eV": 3.54}, "eV in a cell of twice the area": 2.46}}], "U = E(q+1) + E(q−1) − 2E(q), in eV, by q": {"−1": {"HSE06": 0.44, "HISS": 0.84, "TASK": 0.93, "r²SCAN": 0.78}}, "charge_states": [{"charge": "0", "formation_energy_eV": {"HSE06": -0.28, "HISS": -0.5, "r²SCAN": -0.39}, "in_HSE06": {"net_spin_moment_mu_B": 0, "atoms": [{"atom": "O266", "bonds_angstrom": {"Si173": 1.595, "Si135": 1.63}, "bond_angles_degrees": [131.7], "iao_charge": -0.91}, {"atom": "C116", "bonds_angstrom": {"C138": 1.712, "Si114": 1.864, "Si97": 1.865, "Si103": 2.064}, "bond_angles_degrees": [99.6, 100.1, 101.5, 102.0, 114.4, 139.6], "iao_charge": -0.78, "iao_charge_in_the_clean_stack": -1.04}, {"atom": "Si135", "bonds_angstrom": {"O266": 1.63, "C138": 1.787, "C150": 1.858, "C136": 1.874}, "bond_angles_degrees": [98.5, 104.6, 107.5, 113.7, 114.6, 117.1], "iao_charge": 1.3, "iao_charge_in_the_clean_stack": 1.04}, {"atom": "C138", "bonds_angstrom": {"C116": 1.712, "Si135": 1.787, "Si129": 1.963, "Si137": 1.979}, "bond_angles_degrees": [99.8, 100.8, 110.3, 113.3, 115.6, 117.7], "iao_charge": -0.78, "iao_charge_in_the_clean_stack": -1.09}, {"atom": "Si173", "bonds_angstrom": {"O231": 1.591, "O266": 1.595, "O249": 1.607, "O228": 1.614}, "bond_angles_degrees": [106.1, 106.4, 108.0, 109.8, 111.4, 115.0], "iao_charge": 1.81, "iao_charge_in_the_clean_stack": 1.66}], "new_bonds_angstrom": {"C116–C138": 1.71, "Si135–O266": 1.63, "Si173–O266": 1.6}, "broken_bonds_angstrom": {"C116–Si135": 2.68, "C138–Si173": 3.71}, "largest_move_of_a_host_atom_angstrom": {"within 5 Å": 1.35, "beyond": 0.47}, "included_correction_for_periodic_images_eV": 0.0, "near_atoms_angstrom": {"O266": [0.0, 0.0, 0.0], "Si173": [1.1, 0.78, 0.86], "Si135": [-0.49, 0.17, -1.55], "O231": [0.54, 0.84, 2.35], "O228": [1.29, 2.21, 0.14], "O249": [2.5, 0.0, 0.78], "C150": [-2.15, -0.65, -1.4], "O210": [-2.65, -0.3, -0.07], "C138": [0.71, -0.75, -2.5], "H161": [-0.34, -2.68, 0.34], "C136": [-0.46, 1.94, -2.16], "Si139": [1.15, 2.59, -1.45], "Si137": [1.06, -2.5, -1.66], "C160": [-0.41, -3.11, -0.67], "O209": [-2.22, 2.36, 0.23], "Si149": [-1.98, -2.52, -1.5], "Si151": [-2.02, 2.64, -1.39], "Si129": [2.53, -0.03, -2.62], "C116": [-0.1, -0.8, -4.01], "Si114": [-0.33, -2.64, -4.18], "Si103": [-1.81, -0.07, -4.9], "Si97": [1.23, -0.09, -5.11]}}, "change of HSE06's formation energy in a cell of twice the area, eV": 0.11, "higher_forms_without_the_electronic_search": {"r²SCAN": [{"eV_higher": 2.1, "net_spin_moment_mu_B": 0, "new_bonds_angstrom": {"Si151–O266": 1.66, "O209–O266": 1.43}, "broken_bonds_angstrom": {"Si151–O209": 2.78}}, {"eV_higher": 2.61, "net_spin_moment_mu_B": 0, "new_bonds_angstrom": {"Si173–O266": 1.66, "O228–O266": 1.46}, "broken_bonds_angstrom": {"Si173–O228": 2.35}}, {"eV_higher": 3.25, "net_spin_moment_mu_B": 0, "new_bonds_angstrom": {"Si139–O266": 1.69, "O228–O266": 1.48}, "broken_bonds_angstrom": {"Si139–O228": 2.44}}]}}, {"charge": "−1", "formation_energy_eV": {"HSE06": 1.88, "HISS": 1.91, "r²SCAN": 1.1}, "in_HSE06": {"net_spin_moment_mu_B": 1, "atoms": [{"atom": "O266", "bonds_angstrom": {"Si173": 1.584, "Si135": 1.707}, "bond_angles_degrees": [128.5], "iao_charge": -0.92}, {"atom": "C138", "bonds_angstrom": {"Si129": 1.801, "Si135": 1.805, "Si137": 1.812}, "bond_angles_degrees": [116.5, 119.8, 123.2], "iao_charge": -0.9, "iao_charge_in_the_clean_stack": -1.09}, {"atom": "C116", "bonds_angstrom": {"Si103": 1.831, "Si114": 1.837, "Si97": 1.843}, "bond_angles_degrees": [109.2, 109.2, 110.7], "iao_charge": -1.11, "iao_charge_in_the_clean_stack": -1.04}, {"atom": "Si135", "bonds_angstrom": {"O266": 1.707, "C138": 1.805, "C150": 1.878, "C136": 1.897}, "bond_angles_degrees": [88.5, 90.7, 103.0, 114.7, 116.9, 127.2], "iao_charge": 1.22, "iao_charge_in_the_clean_stack": 1.04}, {"atom": "Si173", "bonds_angstrom": {"O266": 1.584, "O231": 1.606, "O228": 1.62, "O249": 1.624}, "bond_angles_degrees": [105.6, 105.7, 106.1, 108.0, 114.1, 117.7], "iao_charge": 1.8, "iao_charge_in_the_clean_stack": 1.66}], "new_bonds_angstrom": {"Si135–O266": 1.71, "Si173–O266": 1.58}, "broken_bonds_angstrom": {"C116–Si135": 2.56, "C138–Si173": 3.06}, "largest_move_of_a_host_atom_angstrom": {"within 5 Å": 1.32, "beyond": 0.42}, "hirshfeld_spins": {"C138": 0.53}, "hyperfine_couplings_MHz": [{"atom": "C138", "isotope": "C-13", "isotropic": 61.2, "principal_values": [-3.5, -3.4, 190.4]}, {"atom": "C116", "isotope": "C-13", "isotropic": 55.9, "principal_values": [48.4, 48.9, 70.4]}, {"atom": "Si129", "isotope": "Si-29", "isotropic": 34.5, "principal_values": [33.4, 34.1, 36.0]}, {"atom": "Si137", "isotope": "Si-29", "isotropic": 33.0, "principal_values": [32.2, 32.7, 34.1]}], "localised_orbitals": [{"eV": 1.22, "spin": "up", "filling": 1.0, "share_on_the_near_atoms": 0.45, "largest_shares": {"C138": 0.34, "C116": 0.23}}, {"eV": 3.55, "spin": "down", "filling": 0.0, "share_on_the_near_atoms": 0.61, "largest_shares": {"C138": 0.46}}], "included_correction_for_periodic_images_eV": 0.06, "near_atoms_angstrom": {"O266": [-0.15, 0.14, -0.02], "Si173": [1.07, 0.76, 0.79], "Si135": [-0.38, 0.08, -1.71], "C138": [1.19, -0.79, -1.85], "O231": [0.59, 0.81, 2.32], "O228": [1.34, 2.21, 0.12], "O249": [2.49, -0.03, 0.73], "O210": [-2.59, -0.32, -0.14], "C150": [-2.08, -0.69, -1.47], "H161": [-0.4, -2.73, 0.38], "C136": [-0.4, 1.91, -2.21], "Si137": [1.18, -2.57, -1.49], "Si139": [1.19, 2.57, -1.47], "O209": [-2.19, 2.35, 0.21], "C160": [-0.39, -3.15, -0.63], "Si151": [-1.96, 2.59, -1.41], "Si149": [-1.94, -2.55, -1.52], "Si129": [2.68, -0.03, -2.52], "C116": [-0.4, -0.68, -4.16], "Si114": [-0.38, -2.51, -4.14], "Si97": [1.1, -0.06, -5.03], "Si103": [-1.89, -0.06, -5.02]}}, "change of HSE06's formation energy in a cell of twice the area, eV": 0.09, "higher_forms_without_the_electronic_search": {"r²SCAN": [{"eV_higher": 0.85, "net_spin_moment_mu_B": 1, "new_bonds_angstrom": {"Si139–O266": 1.68, "Si145–O228": 1.86, "Si153–O228": 1.68, "Si173–O266": 1.61}, "broken_bonds_angstrom": {"Si153–C155": 2.54, "Si173–O228": 3.17}}, {"eV_higher": 1.93, "net_spin_moment_mu_B": 1, "new_bonds_angstrom": {"Si167–O266": 1.66}}]}}, {"charge": "−2", "formation_energy_eV": {"HSE06": 4.48, "HISS": 5.16, "r²SCAN": 3.38}, "in_HSE06": {"net_spin_moment_mu_B": 0, "atoms": [{"atom": "O266", "bonds_angstrom": {"Si173": 1.603, "Si139": 1.678}, "bond_angles_degrees": [120.5], "iao_charge": -0.9}, {"atom": "Si173", "bonds_angstrom": {"O266": 1.603, "O249": 1.614, "O231": 1.625, "C138": 1.883}, "bond_angles_degrees": [104.7, 105.5, 106.3, 108.8, 112.3, 119.3], "iao_charge": 1.65, "iao_charge_in_the_clean_stack": 1.66}, {"atom": "O228", "bonds_angstrom": {"Si145": 1.813, "Si139": 1.825, "Si153": 1.826}, "bond_angles_degrees": [100.3, 100.7, 101.6], "iao_charge": -0.92, "iao_charge_in_the_clean_stack": -0.9}], "new_bonds_angstrom": {"Si139–O266": 1.68, "Si145–O228": 1.81, "Si153–O228": 1.83, "Si173–O266": 1.6}, "broken_bonds_angstrom": {"Si173–O228": 3.26}, "largest_move_of_a_host_atom_angstrom": {"within 5 Å": 2.03, "beyond": 0.21}, "included_correction_for_periodic_images_eV": 0.44, "near_atoms_angstrom": {"Si173": [1.21, 0.18, 0.27], "O231": [0.3, -0.4, 1.48], "O266": [0.72, 1.68, 0.01], "C138": [1.14, -0.66, -1.42], "Si135": [-0.4, 0.04, -2.28], "O210": [-2.44, -0.3, -0.18], "C150": [-2.01, -0.68, -1.54], "H161": [-0.46, -2.74, 0.4], "O249": [2.73, 0.12, 0.82], "C136": [-0.38, 1.92, -2.31], "Si137": [1.18, -2.54, -1.41], "Si139": [1.31, 2.55, -1.31], "O209": [-2.15, 2.33, 0.18], "C160": [-0.41, -3.15, -0.62], "Si151": [-1.92, 2.56, -1.46], "Si149": [-1.92, -2.55, -1.53], "O228": [2.75, 3.0, -0.28], "Si145": [4.13, 2.5, -1.34], "Si153": [2.77, 4.81, -0.53]}}, "change of HSE06's formation energy in a cell of twice the area, eV": -0.05, "higher_forms_without_the_electronic_search": {"r²SCAN": [{"eV_higher": 0.23, "net_spin_moment_mu_B": 0, "new_bonds_angstrom": {"Si135–O266": 1.69, "Si173–O266": 1.6}, "broken_bonds_angstrom": {"C116–Si135": 2.86, "C138–Si173": 2.92}}, {"eV_higher": 0.45, "net_spin_moment_mu_B": 0, "new_bonds_angstrom": {"Si139–O266": 1.81, "Si151–O266": 1.8, "Si158–O266": 1.79}}, {"eV_higher": 0.72, "net_spin_moment_mu_B": 0, "new_bonds_angstrom": {"C116–C150": 1.71, "Si132–O210": 1.8, "Si135–O266": 1.67, "Si173–O266": 1.63}, "broken_bonds_angstrom": {"C116–Si135": 2.72, "C138–Si173": 2.8, "C150–O210": 2.49}}, {"eV_higher": 2.04, "net_spin_moment_mu_B": 0, "new_bonds_angstrom": {"Si167–O266": 1.67, "Si176–O266": 1.78}}]}}], "to_add_to_HSE06's_formation_energies_eV": {"with O from amorphous SiO₂ that is in equilibrium with the element Si": 4.29}, "charges_tried_and_not_held": {"HSE06": {"+1": "a hole lay in the stack's own filled states, wholly or in part"}, "r²SCAN": {"+1": "a hole lay in the stack's own filled states, wholly or in part"}}, "agreement_of_the_functionals": {"formation_energies_of_one_sign": "3 of 3"}, "run_times": ["r²SCAN relaxation in our DFT code (265 atoms): 40 s on 16 vCPUs (AMD EPYC).", "search of the defect's forms with the learned potential PET-MAD, 2 runs (266 atoms): 494 to 533 s each on 16 vCPUs (AMD EPYC).", "r²SCAN single point with a search for lower states in our DFT code (265 atoms): 95 s on 16 vCPUs (AMD EPYC).", "r²SCAN rough single points on the proposed forms in our DFT code, 4 runs (266 atoms): 79 to 115 s each on 16 vCPUs (AMD EPYC 9755, Intel Xeon 6975P-C).", "r²SCAN relaxation in our DFT code, 16 runs (265 to 266 atoms): 9 to 15 s each on one H100.", "relaxations with a learned potential, and not DFT, 6 runs (266 atoms): 8 to 18 s each on one shared H100.", "r²SCAN single point with a search for lower states in our DFT code, 4 runs (266 atoms): 10 to 12 s each on one H100.", "HSE06 relaxation in our DFT code (265 atoms): 244 s on 16 vCPUs (AMD EPYC).", "HSE06 single point with a search for lower states in our DFT code (265 atoms): 29 s on one H200.", "HSE06 relaxation in our DFT code, 8 runs (266 to 531 atoms): 13 to 55 s each on one H100.", "HSE06 single point with a search for lower states in our DFT code, 5 runs (266 atoms): 29 to 58 s each on one H100.", "HISS single point with a search for lower states in our DFT code, 4 runs (265 to 266 atoms): 43 to 60 s each on one H100.", "TASK single point with a search for lower states in our DFT code, 3 runs (266 atoms): 11 to 13 s each on one H100.", "TASK single point with a search for lower states in our DFT code (265 atoms): 78 s on 16 vCPUs (AMD EPYC)."]}